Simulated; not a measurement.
{"formula": "C14H14Cl2N4Zn", "space_group": "P2_1", "property": "surface energy and band edges", "of": {"face": "(1 0 -1)", "termination": "H, with H at 0.21 Å beneath it as cut"}, "method": {"name": "r²SCAN+rVV10 on a slab, with HSE06 for the band edges that are marked so", "program": "dft", "known_error": "In our tests on ten faces, ionisation energies were on average 0.4 eV off in HSE06 and 0.8 in r²SCAN, and up to 1.1 and 1.7 too low (MgO), and seven faces' affinities 0.3 and 0.4 eV off on average, and up to 0.9 and 1.2; the surface energy is untested."}, "notes": ["Layers, chains or molecules can stay where the learned potential left them, with forces under the limit, so the outer atoms' moves are unsure.", "The cut isn't flat, but goes round some atoms.", "The cut breaks no bond between nearest neighbours.", "The slab is bare and stoichiometric. A learned potential (PET-OMat) chose its cut and starting positions, from which r²SCAN+rVV10 relaxed it, with its middle held. A reconstruction may have been missed.", "The remaining notes are on the crystal's structure and ground state.", "The gap in r²SCAN+rVV10 is typically 20 to 30% too narrow, by our tests."], "values": {"surface_energy_J_per_m2": 0.11, "ionisation_energy_eV": 6.31, "electron_affinity_eV": 1.87, "ionisation_energy_hse06_eV": 6.75, "electron_affinity_hse06_eV": 1.47, "gap_at_face_eV": 4.45, "tensile_surface_stress_averaged_over_directions_N_per_m": 0.0, "outer_atoms_move_out_from_slab_middle_A": {"H": 0.12}}, "structure": {"cell": {"a": 7.494, "b": 10.89, "c": 8.915, "beta": 96.53}, "sites": [["Zn", "2a", 0.1918, -0.0004, 0.2996], ["C", "2a", 0.0547, 0.279, 0.7532], ["C", "2a", 0.1445, 0.4775, 0.231], ["C", "2a", 0.1459, 0.5524, 0.9638], ["C", "2a", 0.1966, 0.489, 0.3849], ["C", "2a", 0.1981, 0.2351, 0.8521], ["C", "2a", 0.2101, 0.5586, 0.1296], ["C", "2a", 0.2469, 0.3323, 0.9476], ["C", "2a", 0.2565, 0.9563, 0.6284], ["C", "2a", 0.3122, 0.5824, 0.439], ["C", "2a", 0.3273, 0.6519, 0.1844], ["C", "2a", 0.3567, 0.8917, 0.7437], ["C", "2a", 0.3773, 0.6649, 0.3389], ["C", "2a", 0.4642, 0.814, 0.6701], ["C", "2a", 0.4993, 0.7681, 0.3993], ["N", "2a", 0.0173, 0.3952, 0.7871], ["N", "2a", 0.1361, 0.4266, 0.9069], ["N", "2a", 0.2977, 0.9198, 0.4933], ["N", "2a", 0.4265, 0.8333, 0.521], ["H", "2a", 0.0234, 0.7336, 0.3399], ["H", "2a", 0.0103, 0.5907, 0.9422], ["H", "2a", 0.0536, 0.404, 0.1908], ["H", "2a", 0.1459, 0.4246, 0.4624], ["H", "2a", 0.1576, 0.0275, 0.6334], ["H", "2a", 0.2329, 0.6058, 0.898], ["H", "2a", 0.2588, 0.1453, 0.8568], ["H", "2a", 0.3498, 0.5916, 0.5597], ["H", "2a", 0.353, 0.9025, 0.8636], ["H", "2a", 0.3508, 0.3415, 0.0406], ["H", "2a", 0.3772, 0.7167, 0.1064], ["H", "2a", 0.3694, 0.2335, 0.5529], ["H", "2a", 0.4352, 0.2473, 0.2887], ["H", "2a", 0.4805, 0.3343, 0.689], ["Cl", "2a", 0.0778, 0.1775, 0.3696], ["Cl", "2a", 0.3943, 0.0206, 0.1349]], "relaxed_in": "r²SCAN+rVV10", "starting_structure": "a measured one from the Crystallography Open Database", "slab": {"atoms": 210, "thickness_A": 18.1, "surface_cell": {"a": 10.89, "b": 10.97, "gamma": 90.0}}}, "ground_state": {"method": "r²SCAN+rVV10", "program": "dft", "energy_above_hull_meV_per_atom": 222, "magnetic_order": "none"}, "run_times": {"this_property": ["The learned potential PET-OMat, first guess at the structure, which DFT may not use (70 atoms): 48 s on 4 vCPUs (AMD EPYC).", "The learned potential PET-OMat, screening and relaxations of candidate slabs, 7 runs: from 8 s (at most 128 atoms) to 11 min (at most 200 atoms, 7 faces) on 16 vCPUs, summing to 34 min.", "r²SCAN+rVV10 relaxation in a fixed cell, 4 runs (4 k-points, cell with vacuum): from 78 s (140 atoms, 9 steps) to 3.2 min (210 atoms, 11 steps) on 16 vCPUs (Intel Xeon), summing to 9.0 min.", "r²SCAN+rVV10 single point, 14 runs: from 20 s (70 atoms, 16 k-points) to 8.8 min (140 atoms, 56 k-points, cell with vacuum) on 16 vCPUs (Intel Xeon), summing to 21 min.", "r²SCAN+rVV10 single point with band energies, 4 runs: from 11 s (70 atoms, 8 k-points, bands at 1 k-point) to 3.0 min (210 atoms, 6 k-points, bands at 14 k-points, cell with vacuum) on 16 vCPUs (Intel Xeon), summing to 6.2 min.", "HSE06 single point with band energies (70 atoms, 8 k-points, bands at 2 k-points): 44 s on 32 vCPUs (Intel Xeon).", "HSE06 single point, 2 runs (140 atoms, 4 k-points, cell with vacuum): 2.5 to 3.9 min each on 16 vCPUs (Intel Xeon).", "Together these used 21 vCPU-hours.", "These runs were for 4 cuts of its faces together."]}}